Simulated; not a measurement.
{"formula": "Mg2Sn2As3P", "space_group": "C2", "property": "Raman spectrum", "method": {"name": "harmonic modes at Γ, from force constants by displacements in r²SCAN+rVV10, and Born charges and Raman tensors by perturbation theory in r²SCAN, with Placzek's formula for a powder's areas at 532 nm and 300 K, off resonance", "program": "The DFT code, with our own scripts for the modes, their symmetries and their areas", "known_error": "In our tests on 40 insulators, half of 110 measured Raman lines were met within 1.4%, and nine in ten within 7%; the line of largest area was the one that is measured strongest in 8 of 10 crystals (whose spectra we took from memory), and no efficiency was set against a measured one."}, "notes": ["Strongest means of largest area. Widths aren't calculated, and a narrow line may stand taller.", "Only a few kinds of bond are examined in naming a mode's motion, so it may also stretch others.", "Stability away from Γ wasn't calculated.", "The values leave out spin–orbit coupling.", "The remaining notes are on the crystal's structure and ground state.", "The gap in r²SCAN+rVV10 is typically 20 to 30% too narrow, by our tests."], "caution": "Some of these results are doubtful; see the notes after them.", "values": {"lines_allowed_by_symmetry": 21, "strongest_line_cm-1": 192, "strongest_line_percent_of_area": 28, "strongest_line_efficiency_1e-9_per_cm_per_sr": 2700, "total_efficiency_1e-9_per_cm_per_sr": 9600, "lines": [{"frequency_cm-1": 69, "symmetry": "B", "area_percent_of_strongest": 4, "kinetic_energy_and_motion": "As 42%, Sn 41%"}, {"frequency_cm-1": 70, "symmetry": "A", "area_percent_of_strongest": 4, "kinetic_energy_and_motion": "Sn 43%, As 42%"}, {"frequency_cm-1": 94, "symmetry": "B", "area_percent_of_strongest": 8, "kinetic_energy_and_motion": "As 42%, Sn 35%, Mg 19%"}, {"frequency_cm-1": 97, "symmetry": "A", "area_percent_of_strongest": 43, "kinetic_energy_and_motion": "As 60%, Sn 27%"}, {"frequency_cm-1": 100, "symmetry": "A", "area_percent_of_strongest": 10, "kinetic_energy_and_motion": "Sn 51%, As 29%"}, {"frequency_cm-1": 105, "symmetry": "B", "area_percent_of_strongest": 37, "kinetic_energy_and_motion": "As 40%, Sn 24%, Mg 21%"}, {"frequency_cm-1": 192, "symmetry": "A", "area_percent_of_strongest": 100, "kinetic_energy_and_motion": "As 77%, Sn 19%"}, {"frequency_cm-1": 194, "symmetry": "B", "area_percent_of_strongest": 4, "kinetic_energy_and_motion": "As 66%, P 22%"}, {"frequency_cm-1": 205, "symmetry": "B", "area_percent_of_strongest": 3, "kinetic_energy_and_motion": "As 77%"}, {"frequency_cm-1": 207, "symmetry": "B", "area_percent_of_strongest": "<1", "kinetic_energy_and_motion": "Sn 52%, As 32%, Mg 15%"}, {"frequency_cm-1": 208, "symmetry": "A", "area_percent_of_strongest": 2, "kinetic_energy_and_motion": "Sn 53%, As 34%"}, {"frequency_cm-1": 227, "symmetry": "A", "area_percent_of_strongest": 24, "kinetic_energy_and_motion": "As 62%, Sn 37%"}, {"frequency_cm-1": 228, "symmetry": "B", "area_percent_of_strongest": 34, "kinetic_energy_and_motion": "As 66%, Sn 32%"}, {"frequency_cm-1": 242, "symmetry": "A", "area_percent_of_strongest": 11, "kinetic_energy_and_motion": "Mg 51%, P 21%, Sn 21%"}, {"frequency_cm-1": 275, "symmetry": "B", "area_percent_of_strongest": 10, "kinetic_energy_and_motion": "Mg 76%, As 23%"}, {"frequency_cm-1": 284, "symmetry": "A", "area_percent_of_strongest": 4, "kinetic_energy_and_motion": "Mg 74%, As 21%"}, {"frequency_cm-1": 286, "symmetry": "B", "area_percent_of_strongest": 8, "kinetic_energy_and_motion": "Mg 72%, As 27%"}, {"frequency_cm-1": 289, "symmetry": "A", "area_percent_of_strongest": 10, "kinetic_energy_and_motion": "Mg 76%, As 24%"}, {"frequency_cm-1": 322, "symmetry": "B", "area_percent_of_strongest": 22, "kinetic_energy_and_motion": "P 86%; stretches Sn–P"}, {"frequency_cm-1": 339, "symmetry": "B", "area_percent_of_strongest": 6, "kinetic_energy_and_motion": "Mg 50%, P 47%; stretches Mg–P"}, {"frequency_cm-1": 344, "symmetry": "A", "area_percent_of_strongest": 12, "kinetic_energy_and_motion": "P 58%, Mg 37%; stretches Mg–P"}], "optical_modes_by_where_symmetry_allows_them": {"Raman and infrared": "10A + 11B"}, "mean_electronic_permittivity": 9.22}, "structure": {"cell": {"a": 13.186, "b": 6.044, "c": 6.004, "beta": 116.86}, "sites": [["Mg", "4c", 0.121, 0, 0.8629], ["Sn", "4c", 0.1242, 0.5105, 0.3777], ["As", "2a", 0, 0.2578, 0], ["As", "4c", 0.2502, 0.2579, 0.7533], ["P", "2b", 0, 0.7493, 0.5]], "relaxed_in": "r²SCAN+rVV10", "starting_structure": "a calculated one from the Open Quantum Materials Database"}, "ground_state": {"method": "r²SCAN+rVV10", "program": "dft", "energy_above_hull_meV_per_atom": 2, "magnetic_order": "none"}, "notes_on_the_results": {"notes": ["In the vibration at 192 cm⁻¹, with the largest move of an atom taken as 0.1 Å, the first-order changes of length include +0.02 Å for Sn–P (2.53 Å long), +0.05 Å for Mg–P (2.54 Å long), −0.08 to −0.07 Å for Sn–As (2.60 to 2.61 Å long) and +0.04 to +0.05 Å for Mg–As (2.60 to 2.61 Å long).", "For the three strongest lines, the sites with at least 15% of the kinetic energy are: As2 (49%), As1 (28%) and Sn (19%) in the A line at 192 cm⁻¹; As2 (60%) and Sn (27%) in the A line at 97 cm⁻¹; As1 (30%), Sn (24%), Mg (21%) and P (16%) in the B line at 105 cm⁻¹. An element's sites are numbered in the structure's order.", "With a least direct gap of only 1.18 eV in r²SCAN+rVV10, the Raman strengths are rough, and in our test a gap of 1.2 eV gave ZnO the wrong strongest line. They grow fast as a gap narrows, so any error in the gap shows in them, and a laser of 2.33 eV that is near the real gap, or above it, gives other strengths, by resonance.", "Polar modes are given at their transverse frequencies, with only the Raman area that is scattered within about 15 cm⁻¹ of those. Their longitudinal and oblique waves scatter at other frequencies, up to 360 cm⁻¹, and are left out of the lines, the total and the shares."]}, "run_times": {"this_property": ["r²SCAN+rVV10 finite-difference Γ-point phonons with their ground state (8 atoms, 120 k-points): 88 s on 16 vCPUs (AMD EPYC).", "r²SCAN DFPT permittivity and Born charges with their ground state (8 atoms, 120 k-points, 8×8×8 k-mesh for the density and further k-points of its own for the field's response): 5.4 min on 16 vCPUs (Intel Xeon).", "r²SCAN DFPT Raman tensors and χ⁽²⁾ with their ground state (8 atoms, 4×4×4 k-mesh, 9×9×9 k-mesh for the density and further k-points of its own for the field's response): 15 min on 16 vCPUs (AMD EPYC).", "Together these used 5.7 vCPU-hours."]}}